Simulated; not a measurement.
{"formula": "BaNiIrAs2", "space_group": "I-4m2", "property": "Mössbauer parameters", "of": {"nucleus": "193Ir"}, "method": {"name": "r²SCAN", "program": "dft", "known_error": "These runs use the DFT code's usual PAW data, as the ground state did."}, "notes": ["The hyperfine field rests on the calculated magnetic order, leaves out its orbital and dipolar parts, which can be as large, and isn't given as a value. It has hardly been tested at this nucleus, and may be several times off.", "Spin–orbit coupling is left out, which can move the gradients at and beside Ir. In our tests it moved some heavy elements' by next to nothing, and Bi's in Bi₂Se₃ by over half.", "The gradients are those of the magnetic state, whose order, uneven filling of the orbitals or slight distortion can give a site a gradient or an asymmetry that the structure's symmetry forbids.", "The gradient at Ir depends on how its open d shell is filled, which spin–orbit coupling, left out here, can change. In our tests on four salts of Fe with nearly degenerate d orbitals, the splittings were mostly 1.6 to 3 times too large.", "The remaining notes are on the crystal's structure and ground state.", "r²SCAN can give a metal moments that are too large, or that the real one lacks, and can choose the wrong order."], "caution": "Some of these results are doubtful; see the notes after them.", "values": {"sites": {"Ir": {"isomer_shift_mm_per_s": -0.34, "quadrupole_splitting_mm_per_s": -0.03, "contact_hyperfine_field_T": null}}}, "structure": {"cell": {"a": 4.009, "c": 12.96}, "sites": [["Ba", "2a", 0, 0, 0], ["Ni", "2c", 0, 0.5, 0.25], ["Ir", "2d", 0, 0.5, 0.75], ["As", "4e", 0, 0, 0.3543]], "relaxed_in": "r²SCAN", "starting_structure": "a calculated one from the Alexandria database"}, "ground_state": {"method": "r²SCAN", "program": "dft", "energy_above_hull_meV_per_atom": 43, "magnetic_order": "antiferromagnetic", "kind_of_order_is_decided_in_this_method": false}, "notes_on_the_results": {"notes": ["The parameters are for atoms at rest. Velocities are for the γ ray of 73 keV. The splitting has the sign of eQVzz, for the ground level's tabulated quadrupole moment Q of +751 mb (Stone, IAEA, INDC(NDS)-0833, 2021).", "At Ir, a coarser mesh of k-points changes the quadrupole splitting by 0.01 mm/s.", "So its gradient, in 10²¹ V/m², isn't given as a value: Vzz = −0.165 along c and η = 0.", "At Ir the calculation gives a contact hyperfine field of size 18.1 T.", "By Löwdin's projections in the DFT code, Ir's d orbitals hold 8.08 electrons, and dxy + dx²−y² − (dxz + dyz)/2 − dz² is −0.11, with z along the axis of Vzz. These counts move charge from anions to cations, so they compare only between sites with like neighbours, and to about 0.03 electron. A positive imbalance makes Vzz more positive, but uneven p orbitals, which aren't counted, often outweigh it.", "The isomer shift is against Ir metal, from the density at the nucleus by a straight line that is fitted to the measured shifts of 7 sites. So few sites make the known error itself unsure, and five of them are complex ions, which we calculated in salts of our own choice.", "The remaining notes are on the crystal's structure and ground state.", "The magnetic order is undecided, since the lowest states are too close to rank with confidence."]}, "run_times": {"this_property": ["r²SCAN single point with electric field gradients (10 atoms, 1,936 k-points, spin-polarised): 80 s on 16 vCPUs (Intel Xeon).", "r²SCAN single point with electric field gradients on a coarser k-mesh as a check (10 atoms, 968 k-points, spin-polarised): 3.9 min on 4 vCPUs (Intel Xeon).", "r²SCAN single point (10 atoms, 512 k-points, spin-polarised): 37 s on 16 vCPUs (AMD EPYC).", "Together these used 47 vCPU-minutes."]}}